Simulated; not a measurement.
{"formula": "C17H14BrNO4", "space_group": "P-1", "property": "electric field gradients and quadrupole couplings", "method": {"name": "r²SCAN+rVV10", "program": "dft", "known_error": "In our tests on 74 crystals, 83 quadrupole couplings of various elements lay typically 10% from the measured ones, and within 25% four times in five, though small ones can be far off."}, "notes": ["The gradients are for atoms at rest. Vzz is the tensor's principal value of largest size. A coupling is the size of eQVzz/h, for the isotope's tabulated quadrupole moment Q (Stone, IAEA, INDC(NDS)-0833, 2021). A site's number counts its element's sites in the structure's order.", "Our tests had no ²H, and no ¹⁴N in a molecule. Where water or a CH₃, NH₃ or NH₄ group turns, a measured coupling is an average, and can be far smaller.", "The remaining notes are on the crystal's structure and ground state.", "In a crystal of molecules, the gap in r²SCAN+rVV10 was typically 35 to 45% narrower than by G₀W₀ in our tests."], "caution": "Some of these results are doubtful; see the notes after them.", "values": {"sites": {"C1": {"Vzz_1e21_V_per_m2": 2.31, "asymmetry": 0.19}, "C2": {"Vzz_1e21_V_per_m2": 2.09, "asymmetry": 0.33}, "C3": {"Vzz_1e21_V_per_m2": 1.89, "asymmetry": 0.36}, "C4": {"Vzz_1e21_V_per_m2": 3.05, "asymmetry": 0.11}, "C5": {"Vzz_1e21_V_per_m2": -2.37, "asymmetry": 0.04}, "C6": {"Vzz_1e21_V_per_m2": -3.57, "asymmetry": 0.15}, "C7": {"Vzz_1e21_V_per_m2": -3.17, "asymmetry": 0.93}, "C8": {"Vzz_1e21_V_per_m2": 4.95, "asymmetry": 0.02}, "C9": {"Vzz_1e21_V_per_m2": 1.25, "asymmetry": 0.97}, "C10": {"Vzz_1e21_V_per_m2": -3.34, "asymmetry": 0.93}, "C11": {"Vzz_1e21_V_per_m2": 1.89, "asymmetry": 0.19}, "C12": {"Vzz_1e21_V_per_m2": -2.56, "asymmetry": 0.92}, "C13": {"Vzz_1e21_V_per_m2": -2.72, "asymmetry": 0.11}, "C14": {"Vzz_1e21_V_per_m2": 2.06, "asymmetry": 0.17}, "C15": {"Vzz_1e21_V_per_m2": 2.28, "asymmetry": 0.24}, "C16": {"Vzz_1e21_V_per_m2": -0.62, "asymmetry": 0.43}, "C17": {"Vzz_1e21_V_per_m2": 4.69, "asymmetry": 0.1}, "H1": {"Vzz_1e21_V_per_m2": 2.82, "asymmetry": 0.07, "isotope": "2H", "quadrupole_coupling_size_MHz": 0.195, "highest_NQR_line_MHz": 0.15}, "H2": {"Vzz_1e21_V_per_m2": 2.93, "asymmetry": 0.07, "isotope": "2H", "quadrupole_coupling_size_MHz": 0.202, "highest_NQR_line_MHz": 0.155}, "H3": {"Vzz_1e21_V_per_m2": 2.9, "asymmetry": 0.08, "isotope": "2H", "quadrupole_coupling_size_MHz": 0.2, "highest_NQR_line_MHz": 0.154}, "H4": {"Vzz_1e21_V_per_m2": 2.87, "asymmetry": 0.06, "isotope": "2H", "quadrupole_coupling_size_MHz": 0.198, "highest_NQR_line_MHz": 0.152}, "H5": {"Vzz_1e21_V_per_m2": 3.33, "asymmetry": 0.15, "isotope": "2H", "quadrupole_coupling_size_MHz": 0.23, "highest_NQR_line_MHz": 0.181}, "H6": {"Vzz_1e21_V_per_m2": 2.84, "asymmetry": 0.09, "isotope": "2H", "quadrupole_coupling_size_MHz": 0.196, "highest_NQR_line_MHz": 0.151}, "H7": {"Vzz_1e21_V_per_m2": 3.82, "asymmetry": 0.12, "isotope": "2H", "quadrupole_coupling_size_MHz": 0.264, "highest_NQR_line_MHz": 0.206}, "H8": {"Vzz_1e21_V_per_m2": 2.75, "asymmetry": 0.09, "isotope": "2H", "quadrupole_coupling_size_MHz": 0.19, "highest_NQR_line_MHz": 0.147}, "H9": {"Vzz_1e21_V_per_m2": 2.67, "asymmetry": 0.1, "isotope": "2H", "quadrupole_coupling_size_MHz": 0.185, "highest_NQR_line_MHz": 0.143}, "H10": {"Vzz_1e21_V_per_m2": 2.69, "asymmetry": 0.07, "isotope": "2H", "quadrupole_coupling_size_MHz": 0.186, "highest_NQR_line_MHz": 0.143}, "H11": {"Vzz_1e21_V_per_m2": 2.76, "asymmetry": 0.1, "isotope": "2H", "quadrupole_coupling_size_MHz": 0.19, "highest_NQR_line_MHz": 0.147}, "H12": {"Vzz_1e21_V_per_m2": 2.68, "asymmetry": 0.1, "isotope": "2H", "quadrupole_coupling_size_MHz": 0.185, "highest_NQR_line_MHz": 0.144}, "H13": {"Vzz_1e21_V_per_m2": 2.84, "asymmetry": 0.07, "isotope": "2H", "quadrupole_coupling_size_MHz": 0.196, "highest_NQR_line_MHz": 0.151}, "H14": {"Vzz_1e21_V_per_m2": 2.74, "asymmetry": 0.09, "isotope": "2H", "quadrupole_coupling_size_MHz": 0.189, "highest_NQR_line_MHz": 0.146}, "O1": {"Vzz_1e21_V_per_m2": 14.8, "asymmetry": 0.88, "isotope": "17O", "quadrupole_coupling_size_MHz": 9.16, "highest_NQR_line_MHz": 2.47}, "O2": {"Vzz_1e21_V_per_m2": 15.8, "asymmetry": 0.34, "isotope": "17O", "quadrupole_coupling_size_MHz": 9.76, "highest_NQR_line_MHz": 2.86}, "O3": {"Vzz_1e21_V_per_m2": -14.4, "asymmetry": 0.1, "isotope": "17O", "quadrupole_coupling_size_MHz": 8.9, "highest_NQR_line_MHz": 2.67}, "O4": {"Vzz_1e21_V_per_m2": -19.3, "asymmetry": 0.9, "isotope": "17O", "quadrupole_coupling_size_MHz": 11.9, "highest_NQR_line_MHz": 3.21}, "N": {"Vzz_1e21_V_per_m2": -6.0, "asymmetry": 0.27, "isotope": "14N", "quadrupole_coupling_size_MHz": 2.97, "highest_NQR_line_MHz": 2.42}, "Br": {"Vzz_1e21_V_per_m2": 73.5, "asymmetry": 0.08, "Vzz_axis": "towards a neighbouring C", "isotope": "79Br", "quadrupole_coupling_size_MHz": 549, "highest_NQR_line_MHz": 275}}}, "structure": {"cell": {"a": 8.598, "b": 8.959, "c": 10.292, "alpha": 91.28, "beta": 95.74, "gamma": 114.53}, "sites": [["C", "2i", 0.0233, 0.4851, 0.2258], ["C", "2i", 0.04, 0.5803, 0.3388], ["C", "2i", 0.0541, 0.9318, 0.8524], ["C", "2i", 0.1012, 0.0481, 0.7606], ["C", "2i", 0.1658, 0.5282, 0.1573], ["C", "2i", 0.1704, 0.9479, 0.9613], ["C", "2i", 0.197, 0.7142, 0.3811], ["C", "2i", 0.2734, 0.343, 0.4523], ["C", "2i", 0.2637, 0.1802, 0.7765], ["C", "2i", 0.3059, 0.3042, 0.6776], ["C", "2i", 0.3256, 0.6623, 0.2013], ["C", "2i", 0.3315, 0.0823, 0.9808], ["C", "2i", 0.3437, 0.5575, 0.0056], ["C", "2i", 0.3413, 0.7571, 0.3163], ["C", "2i", 0.3831, 0.1986, 0.8874], ["C", "2i", 0.4383, 0.6777, 0.1035], ["C", "2i", 0.4152, 0.1636, 0.2046], ["H", "2i", 0.0119, 0.0383, 0.6752], ["H", "2i", 0.0682, 0.449, 0.6059], ["H", "2i", 0.0712, 0.1715, 0.1585], ["H", "2i", 0.0981, 0.6179, 0.8082], ["H", "2i", 0.0871, 0.3715, 0.9837], ["H", "2i", 0.1765, 0.2775, 0.3704], ["H", "2i", 0.2306, 0.8452, 0.1061], ["H", "2i", 0.2669, 0.4585, 0.4788], ["H", "2i", 0.2965, 0.0823, 0.2427], ["H", "2i", 0.4023, 0.3688, 0.4282], ["H", "2i", 0.3796, 0.5273, 0.9143], ["H", "2i", 0.4105, 0.2807, 0.1839], ["H", "2i", 0.4604, 0.8619, 0.3519], ["H", "2i", 0.4747, 0.8145, 0.7232], ["O", "2i", 0.1279, 0.8301, 0.048], ["O", "2i", 0.2337, 0.2351, 0.5573], ["O", "2i", 0.3927, 0.4512, 0.7004], ["O", "2i", 0.4408, 0.0872, 0.089], ["N", "2i", 0.1827, 0.4662, 0.0393], ["Br", "2i", 0.209, 0.8453, 0.5334]], "relaxed_in": "r²SCAN+rVV10", "starting_structure": "a measured one from the Crystallography Open Database"}, "ground_state": {"method": "r²SCAN+rVV10", "program": "dft", "energy_above_hull_meV_per_atom": 262, "magnetic_order": "none"}, "notes_on_the_results": {"notes": ["By Löwdin's projections, Br's p orbital along the axis of Vzz holds 1.20 electrons, and the two across it 1.94 each on average. These counts move charge from anions to cations, so they compare only between sites with like neighbours, and to about 0.03 electron. In our tests such counts followed large changes of a gradient, but not always those of about 10%.", "Where the asymmetry is near 1, Vzz's sign and axis say little.", "The remaining notes are on the crystal's structure and ground state.", "Its volume ends 8% smaller than in the measured structure from which it began. The calculation leaves out thermal and zero-point expansion."]}, "run_times": {"this_property": ["r²SCAN+rVV10 single point with electric field gradients (74 atoms, 60 k-points): 54 s on 16 vCPUs (Intel Xeon).", "r²SCAN+rVV10 single point (74 atoms, 60 k-points): 40 s on 16 vCPUs (AMD EPYC).", "Together these used 25 vCPU-minutes."]}}